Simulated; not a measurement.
{"formula": "Hf4PdGa3", "space_group": "Pmm2", "property": "Bader charges", "method": {"name": "r²SCAN, with Bader's analysis of the density", "program": "our DFT code", "known_error": "In our tests on over 100 crystals, our DFT code's and VASP's mean charges of an element differed by 0.01 e in the median, and by about 0.3 e at most, in perchlorates, where our DFT code's match a calculation with all the electrons."}, "notes": ["Sites are numbered by element in the order of the structure's list, and are given only where an element's atoms differ by 0.05 e or more.", "A Bader charge is not an oxidation state: in a salt it's usually smaller, and in an alloy it also counts how the atoms share the space.", "Our own script averages the atoms' charges, and gives any maximum of the density on a bond between two like atoms of a non-metal or metalloid to those atoms.", "Electrons between the atoms, as in an electride, count as an atom's unless the density has a maximum there.", "The values leave out spin–orbit coupling."], "values": {"mean_charges_e": {"Hf": 1.46, "Pd": -1.85, "Ga": -1.32}, "charges_of_unlike_sites_e": {"Hf1": 1.48, "Hf2": 1.35, "Hf3": 1.37, "Hf4": 1.64, "Ga1": -1.25, "Ga2": -1.36, "Ga3": -1.36}, "mean_basin_volumes_Å3": {"Hf": 15.7, "Pd": 23.8, "Ga": 20.8}}, "structure": {"cell": {"a": 3.804, "b": 3.844, "c": 10.19}, "sites": [["Hf", "1a", 0, 0, 0], ["Hf", "1b", 0, 0.5, 0.2881], ["Hf", "1c", 0.5, 0, 0.4924], ["Hf", "1d", 0.5, 0.5, 0.7821], ["Pd", "1a", 0, 0, 0.7309], ["Ga", "1b", 0, 0.5, 0.5584], ["Ga", "1c", 0.5, 0, 0.2208], ["Ga", "1d", 0.5, 0.5, 0.0613]], "relaxed_in": "r²SCAN", "starting_structure": "a calculated one from the Alexandria database"}, "ground_state": {"method": "r²SCAN", "program": "our DFT code", "energy_above_hull_meV_per_atom": 52, "magnetic_order": "none"}, "run_times": {"this_property": ["Our DFT code, r²SCAN single point with Bader charges (8 atoms, 616 k-points): 2.3 min on 4 vCPUs (Intel Xeon)."]}}